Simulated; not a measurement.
{"what": "The least recoil energy that knocks Cl off a surface, as in sputtering and in the ion step of plasma atomic layer etching", "surface": "Si₀.₅Ge₀.₅(100)-(2×1), with one H on each dimer atom, then modified (added HCl: 4 in the cell, or 3.3 per nm²)", "kick": "It's given to the Cl atom, along the outward normal.", "series": "Other records change the material, its ending, the modifier, its coverage, the kicked atoms or the angle.", "method": "Born–Oppenheimer molecular dynamics in plane-wave PAW DFT, with r²SCAN in VASP, a cutoff of 400 eV and no dipole correction. It has a shifted 2×2 mesh, Gaussian smearing of 0.08 eV, whose free energy it follows, and the PAW files Cl, Ge, H and Si.", "search": "The kicked atoms are given one common velocity, and the rest start still, at 0 K. Velocity Verlet moves them on VASP's forces, with no thermostat and a time step that keeps each move under about 0.1 Å. As bonds stretch, the electrons are solved again from spin-polarised starts, and a lower state is taken. A trial near the threshold then goes back to about where that state became the lower. The energy that it still gains is added to the outward motion of the kicked atoms and their ligands. A trial ends once the leading atom has turned back, or has come clear, with whatever it carries, by 2.5 Å more than the covalent radii's sum and at least 4 Å, or by 0.8 Å less once it's over the whole slab and pulled by under 0.2 eV/Å. One that does neither in 1.6 ps or 700 steps, or that nears the slab's next image, counts as not leaving. One that is clear counts as leaving if it has energy to spare. That is its kinetic energy along the normal, less the binding that remains and the numerical drift of the total energy, of which a hot molecule, or one with atoms that weren't kicked, is charged only its rise's share. The binding comes from the slab and the fragment calculated apart, each neutral and as it stands. Kicks are tried until one that takes it off and one that doesn't lie within 6%. That assumes that a stronger kick never does less, which can fail where the atom runs into others or can take them with it. Where that seemed likely, a weaker kick was tried too.", "limits": "This is one site and one direction, and counts only the first flight. What leaves is taken to be neutral, and the electrons stay in their lowest state that was found. Their total spin is free to change, which a real flight may be too quick for, and would then cost more. There are no vibrations, which would spread the threshold, and no spin–orbit coupling, which would lower it for a heavy open-shell atom. It isn't the ion energy at which sputtering begins, since an ion passes on only part of its energy, and that has to be turned outwards.", "check_against_measurements": "Three thresholds in r²SCAN were checked against electron-beam damage. A threshold's largest part is the energy to free an atom, which was checked by 24 elements' cohesive energies, without zero-point or spin–orbit terms. In r²SCAN those are a mean of 0.36 eV (6%) off, and the differences between elements 0.51 eV (25%), of which 94% have the right sign. The three thresholds meet the marks that were set beforehand, and those differences miss theirs, of 20%. Neither check has a surface of this sort, so it's unchecked.", "slab": "Cl₄Ge₂₈H₂₈Si₂₈, over 122 Å². The slab was cut from the bulk crystal, with 7 atomic layers and an H-capped back. The lowest 2 layers and their H are held. Of the surface before its modification: The alloy is one random arrangement, with each layer half Ge and every dimer Si–Ge, whereas Ge gathers at a real face. The modified layer is the lowest, in r²SCAN+rVV10 in our DFT code, of those that learned potentials proposed after 6,231 trial structures. A plasma leaves a layer that is less ordered, and often thicker. Its lattice is r²SCAN+rVV10's, from our DFT code. Its free atoms were relaxed in r²SCAN in VASP, to a largest force of 0.04 eV/Å.", "threshold_in_r²SCAN": {"eV": 4.19, "between_eV": [4.025, 4.246], "found": "where the spare energy vanishes, by interpolation", "the_Cl_leaves_just_above_it_as": "Cl₃Si"}, "the_kicked_atoms": {"about": "In r²SCAN, before the kick. Bonds are judged by distance, up to 1.25 times the covalent radii's sum, but none is counted between a compound's cations, and only one for an H on a non-metal. Bader's charges scatter by about 0.1 e between like atoms, and divide a bond between the host's own atoms unreliably.", "kicked_mass_Da": 35.5, "depth_of_the_Cl_under_the_highest_atom_Å": 0.0, "bonds_to_the_rest_Å": {"Cl–Si": [2.05]}, "Bader_charges_e": {"the_kicked_Cl": -0.73, "mean_of_the_atoms_that_hold_it": {"Si": 2.15}}, "the_slab's_gap_on_these_k_points_eV": 1.85}, "frozen_removal_energy": {"about": "The energy to take the kicked atoms far away with every atom frozen, theirs and the slab's, as single points on the r²SCAN structure. The slab and the free atoms are each neutral, and each the lowest that a few starting spins led to. The other methods start from r²SCAN's electronic states, and only rVV10 has long-range dispersion. Nothing relaxes, so it's more than a desorption energy.", "eV": {"r²SCAN": 4.44, "r²SCAN+rVV10": 4.52, "PBEsol": 4.69, "RPBE": 4.17, "HSE06": 4.44}, "the_methods": "agree that it costs energy", "spread_eV": 0.52, "spread_%_of_r²SCAN's": 11.7, "moments_in_r²SCAN_μB": {"free Cl": 1, "the slab that is left": 1.0}}, "least_energy_of_a_particle_that_could_give_the_kick": {"about": "By the kinematics of one elastic head-on collision, from the r²SCAN threshold. They hold only for one direct hit from behind the atom, as by an electron that has crossed a thin foil, and aren't thresholds for a plasma's ions.", "an_ion_eV": {"He": 11.5, "Ne": 4.53, "Ar": 4.2, "Kr": 5.01, "Xe": 6.26}, "an_electron_keV": 63.7}, "tests_of_the_method": {"The frozen removal energy in r²SCAN on a Γ-centred 3×3 mesh": {"eV": 4.44, "difference_eV": 0.0, "difference_%": 0.0}}, "structure": {"about": "In Å, with atoms counted from 0.", "cell": [[11.067, 0.0, 0.0], [0.0, 11.067, 0.0], [0.0, 0.0, 26.7]], "symbols": ["Si", "Si", "Ge", "Si", "Ge", "Si", "Ge", "Ge", "Ge", "Si", "Ge", "Si", "Si", "Si", "Ge", "Ge", "H", "H", "H", "H", "H", "H", "H", "H", "H", "H", "H", "H", "H", "H", "H", "H", "Si", "Ge", "Ge", "Si", "Ge", "Si", "Si", "Ge", "Si", "Ge", "Si", "Ge", "Si", "Ge", "Ge", "Si", "Ge", "Si", "Si", "Ge", "Si", "Ge", "Ge", "Si", "Ge", "Si", "Ge", "Ge", "Ge", "Si", "Si", "Ge", "Ge", "Ge", "H", "H", "H", "H", "Cl", "Cl", "H", "H", "Cl", "Si", "Si", "Si", "Ge", "Si", "Si", "H", "H", "H", "H", "H", "H", "Cl"], "positions": [[8.3, 5.533, 2.959], [0.0, 8.3, 2.959], [8.3, 0.0, 2.959], [0.0, 2.767, 2.959], [2.767, 5.533, 2.959], [5.533, 8.3, 2.959], [2.767, 0.0, 2.959], [5.533, 2.767, 2.959], [9.683, 4.15, 4.343], [1.383, 6.917, 4.343], [9.683, 9.683, 4.343], [1.383, 1.383, 4.343], [4.15, 4.15, 4.343], [6.917, 6.917, 4.343], [4.15, 9.683, 4.343], [6.917, 1.383, 4.343], [7.483, 4.721, 2.046], [9.133, 6.326, 2.044], [0.831, 9.102, 2.049], [10.237, 7.505, 2.044], [7.467, 10.225, 2.018], [9.121, 0.841, 2.006], [10.257, 1.954, 2.036], [0.807, 3.582, 2.037], [3.584, 6.371, 2.0], [1.93, 4.685, 2.029], [6.342, 9.119, 2.042], [4.724, 7.488, 2.036], [1.928, 10.234, 2.017], [3.598, 0.842, 2.015], [6.372, 3.599, 2.017], [4.704, 1.916, 2.021], [0.039, 5.514, 5.704], [2.724, 8.301, 5.743], [11.088, 0.024, 5.752], [2.747, 2.798, 5.676], [5.559, 5.508, 5.72], [8.253, 8.288, 5.686], [5.541, 11.066, 5.718], [8.316, 2.767, 5.794], [1.373, 4.119, 7.088], [4.155, 6.909, 7.132], [1.382, 9.7, 7.132], [4.148, 1.41, 7.054], [6.941, 4.175, 7.149], [9.628, 6.868, 7.023], [6.899, 9.671, 7.131], [9.732, 1.403, 7.151], [2.724, 5.514, 8.526], [5.492, 8.291, 8.535], [2.782, 11.082, 8.421], [5.554, 2.803, 8.514], [8.266, 5.556, 8.503], [10.983, 8.292, 8.422], [8.375, 11.074, 8.527], [0.049, 2.742, 8.495], [4.158, 4.175, 9.97], [4.04, 9.664, 9.806], [7.004, 1.448, 9.917], [9.718, 4.184, 9.84], [1.315, 6.982, 9.898], [1.405, 1.3, 9.838], [2.503, 2.919, 13.484], [8.516, 2.698, 11.303], [2.229, 8.855, 11.132], [3.025, 2.41, 11.217], [4.881, 10.447, 10.738], [4.131, 1.345, 11.417], [6.175, 0.584, 10.874], [12.298, 4.352, 11.52], [3.642, 1.703, 14.672], [2.983, 4.853, 13.951], [9.526, 1.694, 11.89], [2.629, 8.498, 12.576], [0.55, 2.61, 13.993], [6.893, 6.93, 9.85], [9.735, 9.666, 9.902], [5.45, 5.726, 11.249], [8.109, 8.494, 11.198], [11.263, 5.364, 11.187], [0.482, 10.581, 11.082], [8.67, 7.857, 12.47], [7.076, 9.551, 11.639], [4.512, 6.723, 11.833], [6.165, 5.053, 12.362], [7.833, 3.433, 12.464], [0.152, 10.955, 12.483], [10.525, 5.986, 13.005]], "held_atoms": [0, 1, 2, 3, 4, 5, 6, 7, 8, 9, 10, 11, 12, 13, 14, 15, 16, 17, 18, 19, 20, 21, 22, 23, 24, 25, 26, 27, 28, 29, 30, 31], "kicked_atoms": [70], "direction_of_the_kick": [0, 0, 1], "moves_of_over_0.2_Å_by_the_end_of_the_trial_at_4.246_eV": {"Ge 56": [0.0, -0.09, 0.2], "Si 62": [-0.11, 0.17, 2.08], "Ge 65": [0.08, -0.07, 0.27], "H 67": [0.08, -0.02, 0.46], "Cl 70": [-1.81, 1.98, 2.85], "Cl 71": [0.61, -0.37, 0.85], "Cl 74": [0.32, -0.56, 0.78]}}, "run_times": ["r²SCAN relaxation in VASP (88 atoms): 449 s on 32 vCPUs (Intel Xeon).", "single point in VASP (r²SCAN), 8 runs (84 to 88 atoms): 150 to 762 s each on 32 vCPUs (AMD EPYC, Intel Xeon).", "single points of a free atom or molecule in VASP, in several spin states (r²SCAN), 5 runs (1 to 4 atoms): 31 to 94 s each on 16 vCPUs (AMD EPYC, Intel Xeon).", "a leg of a r²SCAN trajectory in VASP, 15 runs (88 atoms): 613 to 4,638 s each on 32 vCPUs (AMD EPYC, Intel Xeon).", "single points in VASP (r²SCAN, r²SCAN+rVV10, PBEsol, RPBE), 2 runs (87 to 88 atoms): 324 to 621 s each on 32 vCPUs (AMD EPYC, Intel Xeon).", "single points of a free atom or molecule in VASP, in several spin states (r²SCAN, r²SCAN+rVV10, PBEsol, RPBE) (1 atoms): 41 s on 16 vCPUs (AMD EPYC).", "r²SCAN single point in VASP, with Bader's charges by critic2 (88 atoms): 169 s on 32 vCPUs (AMD EPYC).", "single points in VASP (r²SCAN, HSE06), 2 runs (87 to 88 atoms): 1,438 to 2,012 s each on 32 vCPUs (AMD EPYC, Intel Xeon).", "single points of a free atom or molecule in VASP, in several spin states (r²SCAN, HSE06) (1 atoms): 42 s on 16 vCPUs (Intel Xeon)."]}